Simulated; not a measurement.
{"formula": "EuCrTeO6", "space_group": "P-31c", "property": "band gap", "method": {"name": "HSE06, without phonons or spin–orbit coupling", "program": "dft", "known_error": "In our tests on 44 magnetic insulators of 3d metals, HSE06 missed the measured gap, mostly an edge of absorption, by 0.7 eV on average, and was usually too wide."}, "notes": ["The least direct gap is taken within one spin.", "HSE06's band edges were sought on its k-mesh, at points where the ground state's bands lie at or near their edges, and where its own levels pointed to a narrower gap. So a place that symmetry doesn't fix is usually taken from those bands, and is only rough.", "HSE06 can hold up moments and open a false gap in a compound that is really a metal, as many with one d electron or a mixed valence are.", "Spin–orbit coupling, which is left out, splits a partly filled f shell, and may change this gap markedly.", "Coordinates of k are in the reciprocal axes of the conventional cell.", "The remaining notes are on the crystal's structure and ground state.", "r²SCAN puts Eu's filled 4f levels too high, which narrows the gap of a compound of divalent Eu or closes it, and its volume can be 5% too small. It also binds trivalent Eu too weakly, by about 0.6 eV for each Eu atom beyond its usual error, in our test against measurement.", "r²SCAN can choose the wrong magnetic order, or give one to a crystal that really has none."], "caution": "The crystal's structure or ground state is in some doubt; see the notes after the results.", "structure": {"cell": {"a": 5.128, "c": 10.121}, "sites": [["Eu", "2b", 0, 0, 0], ["Cr", "2c", "1/3", "2/3", 0.25], ["Te", "2d", "2/3", "1/3", 0.25], ["O", "12i", 0.0053, 0.3721, 0.6438]], "relaxed_in": "r²SCAN", "starting_structure": "a calculated one from the Materials Project"}, "values": {"band_gap_eV": 1.79, "gap_type": "indirect, but nearly direct", "valence_top_at": "M", "conduction_bottom_at": "near k = (0.2, 0.2, 0)", "least_direct_gap_eV": 1.81, "least_direct_gap_at": "M", "band_gap_with_spin_orbit_eV": null}, "ground_state": {"method": "r²SCAN", "program": "dft", "energy_above_hull_meV_per_atom": 0, "band_gap_eV": 0.07, "band_gap_with_spin_orbit_eV": 0.07, "magnetic_order": "ferromagnetic", "kind_of_order_is_decided_in_this_method": false}, "notes_on_the_results": {"notes": ["Both edges belong to the majority spin.", "HSE06 with spin–orbit coupling isn't set up here for magnets. The change that the coupling makes in r²SCAN would leave a gap of 1.80 eV, but what it does to this partly filled shell there needn't hold in HSE06.", "The remaining notes are on the crystal's structure and ground state.", "Learned potentials relaxed some other structures of this formula and put them higher, and DFT didn't calculate them, so one may still be lower.", "Its Eu has a moment of about 6 μB, which marks it as trivalent, or nearly so. The real trivalent ion has no moment in its ground state, since its orbital moment, which is left out here, cancels its spin. r²SCAN also puts its one empty majority-spin 4f level at or just above the Fermi level, which closes any real gap or makes it far too narrow.", "The magnetic order is undecided, since the lowest states are too close to rank with confidence.", "A distortion to a lower symmetry strains the crystal by up to 0.3%, which is averaged out in the structure that is given."]}, "run_times": {"this_property": ["HSE06 single point with band energies (18 atoms, 30 k-points, bands at 11 k-points, spin-polarised): 95 s on 16 vCPUs (AMD EPYC)."]}}